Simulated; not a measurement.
{"formula": "Ge5Te4S", "space_group": "Imm2", "property": "Bader charges", "method": {"name": "r²SCAN+rVV10, with Bader's analysis of the density", "program": "our DFT code", "known_error": "In our tests on over 100 crystals, our DFT code's and VASP's mean charges of an element differed by 0.01 e in the median, and by about 0.3 e at most, in perchlorates, where our DFT code's match a calculation with all the electrons."}, "notes": ["Sites are numbered by element in the order of the structure's list, and are given only where an element's atoms differ by 0.05 e or more.", "A Bader charge is not an oxidation state: in a salt it's usually smaller, and in an alloy it also counts how the atoms share the space.", "Our own script averages the atoms' charges, and gives any maximum of the density on a bond between two like atoms of a non-metal or metalloid to those atoms.", "The values leave out spin–orbit coupling.", "The remaining notes are on the crystal's structure and ground state.", "The ground state's two gaps alone don't show whether spin–orbit coupling has inverted the bands."], "caution": "The crystal's structure or ground state is in some doubt; see the notes after the results.", "values": {"mean_charges_e": {"Ge": 0.48, "Te": -0.39, "S": -0.84}, "charges_of_unlike_sites_e": {"Ge1": 0.7, "Ge2": 0.39, "Ge3": 0.47}, "mean_basin_volumes_Å3": {"Ge": 20.3, "Te": 32.4, "S": 27.0}}, "structure": {"cell": {"a": 4.07, "b": 29.217, "c": 4.345}, "sites": [["Ge", "2a", 0, 0, 0], ["Ge", "4d", 0, 0.2, 0.0633], ["Ge", "4d", 0, 0.4055, 0.0676], ["Te", "4d", 0, 0.099, 0.1328], ["Te", "4d", 0, 0.3021, 0.1307], ["S", "2b", 0, 0.5, 0.1501]], "relaxed_in": "r²SCAN+rVV10", "starting_structure": "a calculated one from the Alexandria database"}, "ground_state": {"method": "r²SCAN+rVV10", "program": "our DFT code", "energy_above_hull_meV_per_atom": 73, "magnetic_order": "none"}, "notes_on_the_results": {"notes": ["The remaining notes are on the crystal's structure and ground state.", "In r²SCAN+rVV10, a gap as narrow as this crystal's is often half the real one, or less."]}, "run_times": {"this_property": ["Our DFT code, r²SCAN+rVV10 single point with Bader charges (10 atoms, 192 k-points): 42 s on 4 vCPUs (AMD EPYC)."]}}